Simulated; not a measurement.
{"step": "Rh(acac)(cod)* → Rh(acac)* + cod*", "covered_by": "Zn*, 25 in the cell, or 15.9 a nm²", "abbreviations": {"acac": "acetylacetonate, C5H7O2", "cod": "1,5-cyclooctadiene, C8H12"}, "face": "Rh(111)", "about": "Part of a network of reactions for the thermal atomic layer deposition of Rh on itself. The slab was cut from the crystal at rev-vdW-DF2's lattice (a = 3.811 Å), and is 6.6 Å thick, with its lowest 50% of atoms held. In rev-vdW-DF2's tests of this slab with Cl, CO and an adatom, a finer k-mesh than the energies' moved an energy of adsorption by up to 0.01 eV (0.6%), a wider cell (where the site was the same) by 0.04 eV (2.1%), and more held layers by 0.06 eV (3.0%), where the percentages are of those energies' mean size. The clean slab has no moment in rev-vdW-DF2, but r²SCAN+rVV10 has a magnetic state that is 3 meV an atom lower, which isn't used.", "method": "Plane-wave PAW DFT in our DFT code. rev-vdW-DF2 made the structures and vibrations, from starts that learned potentials proposed, and r²SCAN+rVV10, optB88-vdW and RPBE are single points on those structures. optB88-vdW is close kin to rev-vdW-DF2, so their agreement shows little. RPBE has no dispersion, so it binds large fragments too weakly, to the slab and to each other. A star marks what is adsorbed. Energies are electronic, with no zero-point energy unless they say so. PET-MAD ran with D3 dispersion. The slab is Rh100, with its lowest 50 atoms held, in a cell of 1.57 nm² by 27.5 Å, with a dipole correction. Its k-mesh is 2×2 shifted for structures and 3×3 for energies, which are extrapolated from a Gaussian smearing of 0.2 eV. Each energy had a search for lower electronic states. rev-vdW-DF2's also tested for a magnet, and the other methods have spin only where it found one. In a bond or a structure the slab's atoms are marked (s) and the layer's (l), and z is from the slab's highest atom under the layer alone. Atoms count as bonded within 1.22 times the sum of their covalent radii plus 0.1 Å, and hollows of different stacking aren't told apart. Wavenumbers are with the slab held still, so by the reduced mass the stretch of a bond to one of its atoms is too low, by up to about half where that atom is much the lighter. The layer is held still too, so the stretch of a heavy atom's bond to one of its light atoms can be several times too low. The layer serves as the surface. Its atoms stay near their places in the lowest arrangement found in which all touch the slab, and none of the slab's moves by over about 1.8 Å. Each energy is taken against that layer alone. Whatever the equation names is added to the whole layer. Whether such a layer would form, or last at a process's temperature, isn't tested here. Each reactant and product is at its lowest found, in a cell of its own with the whole layer.", "the_layer_alone_in_rev-vdW-DF2": {"copies_by_their_bonds": {"Zn to 3 Rh": 25}, "contacts_of_bonding_length_between_copies": {"Zn–Zn": 75}}, "search": "The learned potential PET-MAD began 64 scans, and refined the lowest. DFT tried 5 of its lowest paths, and a lower one may exist. Moves between sites are taken to be faster than the step.", "known_errors": ["Against 15 barriers of small molecules on Ru, Rh, Ir and NiAl, derived from measurements (three are those of functionals that match molecular beams, one of them RPBE), the mean absolute error was 0.41 eV (46% of the mean size) in rev-vdW-DF2, 0.50 (55%) in r²SCAN+rVV10, 0.35 (39%) in optB88-vdW and 0.16 (18%) in RPBE. On average rev-vdW-DF2 put the 7 from the gas 0.56 eV (77%) too low, the 5 splittings on the surface 0.29 eV (31%) too low and the 3 recombinations 0.28 eV (22%) too high. In rev-vdW-DF2, 29 differences between them of over 0.2 eV (0.87 on average) were 58% off, and 86% had the right sign. So rev-vdW-DF2 missed our pass mark (0.2 eV and 25%, with differences under 50% off and 85% right in sign). RPBE met it. Trends between faces are barely tested. No measured case had a halogen, a precursor or a large ligand, or was on Mo or a silicide.", "In all 26 whole reactions that were checked against tabulated enthalpies (of metal halides, carbonyls and RuO₄), all four methods put the way from the gaseous precursor to the film too far uphill, by a mean 1.6 to 1.9 eV a molecule (47% to 57% of the mean size). Their spread doesn't show this error, and how it's shared among the steps is unknown.", "That check is of clean faces. Among spectators only two values were checked, water's binding among O on Ru and CO's barrier to burning among O on Rh (with 0.44 of a layer, against the measured 0.5), and the mean absolute error was 0.18 eV (20% of the mean size) in rev-vdW-DF2, 0.33 (37%) in r²SCAN+rVV10, 0.18 (21%) in optB88-vdW and 0.27 (30%) in RPBE. These are too few for a pass.", "A lower arrangement may exist. A fragment that is no step's reactant has seldom had such a start.", "Of 161 random states and tops on covered faces, a search twice as long from another seed found one lower by over 0.1 eV for 29 (18%), by 1.12 eV at most, and only a higher one for 25. It found one for 1 of the 2 that had none.", "In 14 random cases with no spin in the narrower cells, VASP's r²SCAN+rVV10 gave the saddles' heights over their two ends within 0.008 eV of this program's on average (1.0% of their mean size), and 0.04 eV at worst."], "outcome": "On the lowest proposed path DFT couldn't converge this step's saddle, so the barrier is only an estimate, which may be too high or too low. The top is no stationary point: DFT relaxed it with its reacting coordinates held where PET-MAD's path was highest, and with springs on any other bond within the adsorbate that was about to part. Its distances from the slab were held too, as a first relaxation slid away from that point or was otherwise unsound. ", "in_rev-vdW-DF2": {"apart": {"Rh(acac)(cod)*": "no bond to the slab"}, "at_the_top": {"bonds_to_the_slab_Å": {"Rh1–Zn(l)": [2.34, 2.39, 2.56, 2.77], "O15–Zn(l)": [2.12]}, "own_bonds_Å": {"C2–C6": 1.51, "Rh1–O7": 2.18, "C6–O7": 1.26, "C6–C8": 1.44, "C8–C10": 1.41, "C10–C11": 1.5, "C10–O15": 1.29, "C16–C18": 1.34, "C18–C20": 1.5, "C20–C23": 1.54, "C23–C26": 1.51, "C26–C28": 1.35, "C28–C30": 1.49, "C16–C33": 1.51, "C30–C33": 1.54}, "bader_charge_e": -0.74, "bader_charges_e": {"Rh1": -0.01, "C2": -0.01, "C6": 0.83, "O7": -1.12, "C8": -0.15, "C10": 0.73, "C11": -0.01, "O15": -1.14, "C16": -0.06, "C18": -0.05, "C20": 0.04, "C23": 0.06, "C26": -0.07, "C28": -0.05, "C30": 0.04, "C33": 0.06}, "work_function_eV": {"the_layer_alone": 4.65, "with_it": 3.99}, "wavenumbers_cm-1": "15i 28 34 42 51 61 72 74 89 97 110 118 130 144 146 151 157 175 189 220 223 230 242 265 301 335 373 392 450 507 514 522 592 624 637 649 696 709 776 815 817 826 882 892 894 909 957 968 969 983 986 988 992 1003 1008 1059 1091 1144 1177 1178 1196 1212 1229 1254 1265 1302 1313 1332 1335 1343 1353 1366 1383 1388 1393 1402 1407 1409 1417 1426 1431 1455 1465 1527 1628 1658 2836 2892 2894 2920 2926 2935 2938 2950 2972 2979 2989 2991 2998 3008 3010 3024 3031 3039 3065"}}, "notes": ["Rh(acac)(cod)* is bound differently on the clean face (Rh to 2 Rh; C to 1 Rh (×3); O to 1 Rh (×2)), so the two faces' values are of unlike states.", "Rh(acac)(cod)* is taken as it lands from the gas, with no full bond from its Rh to the slab. A form with one may be much lower, and may be the one in which it lands on another face.", "The clean face's top is no saddle.", "In RPBE the reactant lies above the free molecule at this structure, so barriers and rates from that state mean little there."], "run_times": ["a search for a fragment's layers with the learned potential PET-MAD (133 atoms): 1,267 s on 16 vCPUs (AMD EPYC).", "anneals by molecular dynamics, and relaxations with a learned potential, and not DFT (125 atoms): 46 s on one shared H100.", "relaxations with a learned potential, and not DFT (125 atoms): 1 s on one shared H100.", "rev-vdW-DF2 relaxation of a slab in our DFT code, 2 runs (125 atoms): 81 to 326 s each on 16 vCPUs (AMD EPYC, Intel Xeon).", "rev-vdW-DF2 single point on a slab in our DFT code, with a search for lower electronic states, 2 runs (125 atoms): 76 to 1,371 s each on 16 vCPUs (AMD EPYC, Intel Xeon).", "a search for a fragment's poses with the learned potential PET-MAD (160 atoms): 2,868 s on 16 vCPUs (Intel Xeon).", "a search for a step's saddles with the learned potential PET-MAD (160 atoms): 7,419 s on 16 vCPUs (Intel Xeon).", "rev-vdW-DF2 search for a saddle and its ends in our DFT code, with the learned potential PET-MAD choosing the steps (160 atoms): 11,301 s on 16 vCPUs (AMD EPYC).", "a run of our DFT code that needed more memory, 2 runs (125 to 160 atoms): 322 to 767 s each on 16 vCPUs (Intel Xeon).", "rev-vdW-DF2 single point on a slab in our DFT code, with a search for lower electronic states, 2 runs (125 to 160 atoms): 651 to 938 s each on 32 vCPUs (AMD EPYC, Intel Xeon).", "r²SCAN+rVV10 single point on a slab in our DFT code, with a search for lower electronic states, 2 runs (125 to 160 atoms): 414 to 1,077 s each on 16 vCPUs (AMD EPYC, Intel Xeon).", "optB88-vdW single point on a slab in our DFT code, with a search for lower electronic states, 2 runs (125 to 160 atoms): 171 to 336 s each on 16 vCPUs (Intel Xeon).", "RPBE single point on a slab in our DFT code, with a search for lower electronic states, 2 runs (125 to 160 atoms): 95 to 304 s each on 16 vCPUs (AMD EPYC, Intel Xeon).", "rev-vdW-DF2 relaxation of a held top in our DFT code, with the learned potential PET-MAD choosing the steps (160 atoms): 193 s on 16 vCPUs (AMD EPYC).", "rev-vdW-DF2 force constants of an adsorbate by finite differences in our DFT code, 6 runs (160 atoms): 1,757 to 3,475 s each on 16 vCPUs (AMD EPYC, Intel Xeon)."]}